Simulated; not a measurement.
{"formula": "Sc2FeRh5B2", "space_group": "P4/mbm", "property": "surface energy and work function", "of": {"face": "(2 1 0)", "terminations": ["Sc, with 2 Rh (out of FeRh3) at 0.11 Å and Sc at 0.83 Å beneath it as cut", "Sc, with FeRh (out of FeRh3) at 0.11 Å and Sc at 0.83 Å beneath it as cut"]}, "method": {"name": "r²SCAN on a slab", "program": "dft", "known_error": "In our r²SCAN tests on four faces of Fe and Ni, work functions were 0.25 to 1.0 eV too low, and Fe's mean surface energy matched measurement; other magnets' are untested."}, "notes": ["The slab was started in the crystal's magnetic order, and no other was tried at the face.", "The surface stress is rough: in our test on one face of a metal, it went from 0.8 to 1.9 N/m with the mesh and the thickness.", "The moments are sizes, for each element's outermost atoms, however deep those lie. Each is within a sphere whose radius is about 0.4 of its atom's shortest bond, so a change in that bond at the face changes the value by that alone.", "The cut isn't flat, but goes round some atoms.", "The cut breaks 22.1 Sc–Rh (2.75 to 2.92 Å), 12.7 Fe–Rh (2.60 Å), 12.7 Rh–Rh (2.71 to 2.97 Å), 6.3 Sc–B (2.63 to 2.81 Å) and 3.2 Rh–B (2.23 Å) bonds per nm², for the two new faces together.", "The slab's two sides differ, so its energy and stress are their means, and any pair of numbers is in the order of the terminations.", "The slab is bare and stoichiometric. A learned potential (PET-OMat) chose its cut and starting positions, from which r²SCAN relaxed it, with its middle held. A reconstruction may have been missed, and no other thickness was tried.", "The remaining notes are on the crystal's structure and ground state.", "r²SCAN can give a metal moments that are too large, or that the real one lacks, and can choose the wrong order."], "values": {"mean_surface_energy_J_per_m2": 2.41, "work_function_eV": [4.23, 4.0], "mean_tensile_surface_stress_averaged_over_directions_N_per_m": 2.1, "outer_atoms_move_out_from_slab_middle_A": [{"Sc": -0.16}, {"Sc": -0.12}], "moment_within_spheres_of_topmost_atoms_μB": [{"Rh": 0.08, "Fe": 3.44}, {"Rh": 0.18, "Fe": 3.43}], "their_moment_within_spheres_in_the_crystal_μB": [{"Rh": 0.23, "Fe": 3.47}, {"Rh": 0.35, "Fe": 3.47}]}, "structure": {"cell": {"a": 9.262, "c": 3.053}, "sites": [["Sc", "4g", 0.1749, 0.6749, 0], ["Fe", "2a", 0, 0, 0], ["Rh", "2c", 0, 0.5, 0.5], ["Rh", "8j", 0.0706, 0.2156, 0.5], ["B", "4g", 0.3756, 0.8756, 0]], "relaxed_in": "r²SCAN", "starting_structure": "a measured one from the Crystallography Open Database", "slab": {"atoms": 60, "thickness_A": 12.4, "surface_cell": {"a": 3.05, "b": 20.71, "gamma": 90.0}}}, "ground_state": {"method": "r²SCAN", "program": "dft", "energy_above_hull_meV_per_atom": 0, "magnetic_order": "ferromagnetic"}, "notes_on_the_results": {"notes": ["Another cut of this face gives 2.38 J/m², as the mean of its two sides."]}, "run_times": {"this_property": ["The learned potential PET-OMat, first guess at the structure, which DFT may not use (20 atoms): 12 s on 4 vCPUs (AMD EPYC).", "The learned potential PET-OMat, screening and relaxations of candidate slabs, 5 runs: from 44 s (at most 96 atoms, 1 face) to 2.5 min (at most 96 atoms, 7 faces) on 16 vCPUs (AMD EPYC), summing to 6.9 min.", "r²SCAN relaxation in a fixed cell, 6 runs (spin-polarised, cell with vacuum): from 84 s (40 atoms, 36 k-points, 5 steps) to 9.1 min (60 atoms, 24 k-points, 5 steps) on 16 vCPUs (AMD EPYC), summing to 31 min.", "r²SCAN single point, 7 runs (spin-polarised): from 32 s (20 atoms, 900 k-points) to 9.6 min (80 atoms, 54 k-points, cell with vacuum) on 16 vCPUs (AMD EPYC), summing to 38 min.", "r²SCAN single point, 3 runs (spin-polarised): from 5.0 min (20 atoms, 756 k-points) to 11 min (40 atoms, 378 k-points) on 4 vCPUs (Intel Xeon), summing to 21 min.", "Together these used 22 vCPU-hours.", "These runs were for 6 cuts of its faces together."]}}